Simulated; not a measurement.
{"formula": "CaAu0.5Cu0.5In2", "space_group": "Cmcm", "property": "random alloy", "of": {"alloy": "CaAu1-xCuxIn2", "x": 0.5}, "method": {"name": "r²SCAN on a special quasirandom cell of 64 atoms, at 0 K and without the entropy of mixing", "program": "The DFT code, and icet 4.0 for the arrangement", "known_error": "We have no test on such alloys, and in our tests on eight alloys of two metals, the mixing energy missed the measured or fitted one by 17 meV per atom on average, and by 48 in Cu–Au."}, "notes": ["Neither end member was found to have moments, and the cell was calculated without spin.", "The distances are means over each shared site's 9 nearest atoms.", "The formation energy is relative to fcc Ca, fcc Au, fcc Cu and tetragonal In."], "values": {"mixing_energy_meV_per_atom": 2.5, "interaction_parameter_eV_per_shared_site": 0.04, "formation_energy_eV_per_atom": -0.52, "density_g_per_cm3": 7.25, "volume_Å3_per_atom": 22.89, "volume_above_vegards_law_percent": 0.1, "mean_nearest_neighbour_distances_Å": {"Ca–Au": 3.19, "Ca–Cu": 3.19, "Au–In": 2.85, "Cu–In": 2.76}}, "structure": {"cell": {"a": 4.514, "b": 10.806, "c": 7.508}, "sites": [["Ca", "4c", 0, 0.0715, 0.25], [{"Au": 0.5, "Cu": 0.5}, "4c", 0, 0.7872, 0.25], ["In", "8f", 0, 0.3606, 0.051]], "relaxed_in": "r²SCAN", "starting_structure": "one between the relaxed CaAuIn2 and CaCuIn2, both begun in the structure of CaAuIn2, which is a measured one from the Crystallography Open Database"}, "ground_state": {"method": "r²SCAN", "program": "dft", "energy_above_hull_meV_per_atom": 22}, "notes_on_the_results": {"notes": ["Among measured and predicted phases the hull is of CaAuIn2 (Cmcm), CaIn2 (P6_3/mmc) and Cu, and lies 19 meV per atom below the end members in this structure, from which the mixing energy is taken.", "The mixing energy takes the end members on the cell's own k-points, and would be 2.0 meV per atom with them on their usual meshes. In our tests on small cells of metals, the k-points left errors of up to 4 meV per atom in the mixing energy.", "The structure is the supercell's average, in CaAuIn2's symmetry, and the atoms lie up to 0.11 Å from its sites. A learned potential took the relaxation's first steps, and DFT finished it."]}, "run_times": {"this_property": ["r²SCAN single point, 4 runs (8 atoms): from 7 s (192 k-points, light settings) to 17 s (192 k-points, spin-polarised, light settings) on 4 vCPUs (AMD EPYC), summing to 47 s.", "r²SCAN relaxation (8 atoms, 240 k-points, 4 steps): 9 s on 16 vCPUs (AMD EPYC).", "r²SCAN single point with band energies (8 atoms, 240 k-points, bands at 217 k-points): 10 s on 16 vCPUs (AMD EPYC).", "r²SCAN single point with density of states (8 atoms, 108 k-points, 864-point k-mesh for the density of states): 15 s on 4 vCPUs (AMD EPYC).", "r²SCAN+SOC single point with density of states (8 atoms, 108 k-points, 864-point k-mesh for the density of states): 27 s on 16 vCPUs (AMD EPYC).", "The learned potential PET-MAD, first guess at the structure, which DFT may not use (8 atoms): 12 s on 4 vCPUs (AMD EPYC).", "r²SCAN single point, 6 runs (8 atoms): from 8 s (75 k-points, spin-polarised) to 41 s (640 k-points) on 4 vCPUs, summing to 2.1 min.", "r²SCAN single point (64 atoms, 80 k-points): 4.1 min on 16 vCPUs (AMD EPYC).", "r²SCAN relaxation, 3 runs: from 11 s (8 atoms, 240 k-points, 5 steps) to 3.6 min (64 atoms, 36 k-points, 4 steps) on 16 vCPUs (AMD EPYC), summing to 4.0 min.", "r²SCAN single point with band energies (8 atoms, 240 k-points, bands at 244 k-points): 8 s on 16 vCPUs (AMD EPYC).", "The learned potential PET-MAD, relaxations of the shaken end members, with the choice of their supercell (64 atoms): 34 s on 4 vCPUs (Intel Xeon).", "icet and the learned potential PET-MAD, search for a special quasirandom structure, and its relaxation to start DFT from (64 atoms): 29 s on 4 vCPUs (Intel Xeon).", "Together these used 2.7 vCPU-hours.", "Of these, the runs added for a random alloy's supercell (methods run: r²SCAN, a learned potential) used 2.6 vCPU-hours.", "A calculation may also rest on runs that weren't added for it.", "Its runs, timed or not, include those on its pure end members."]}}